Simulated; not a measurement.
{"formula": "K2CdI2Br2", "space_group": "Ama2", "property": "Bader charges", "method": {"name": "r²SCAN+rVV10, with Bader's analysis of the density", "program": "our DFT code", "known_error": "In our tests on over 100 crystals, our DFT code's and VASP's mean charges of an element differed by 0.01 e in the median, and by about 0.3 e at most, in perchlorates, where our DFT code's match a calculation with all the electrons."}, "notes": ["A Bader charge is not an oxidation state: in a salt it's usually smaller, and in an alloy it also counts how the atoms share the space.", "Our own script averages the atoms' charges, and gives any maximum of the density on a bond between two like atoms of a non-metal or metalloid to those atoms.", "The values leave out spin–orbit coupling.", "The remaining notes are on the crystal's structure and ground state.", "The gap of a halide in r²SCAN+rVV10 is typically 25 to 35% too narrow, by our tests.", "With spin–orbit coupling a gap in r²SCAN+rVV10 is usually too narrow, so it needn't be nearer the real one than the gap without."], "structure": {"cell": {"a": 11.311, "b": 11.184, "c": 8.238}, "sites": [["K", "4a", 0, 0, 0], ["K", "4b", 0.25, 0.1907, 0.4626], ["Cd", "4b", 0.25, 0.2804, 0.9608], ["I", "8c", 0.0483, 0.291, 0.1547], ["Br", "4b", 0.25, 0.0701, 0.8164], ["Br", "4b", 0.25, 0.4427, 0.7319]], "relaxed_in": "r²SCAN+rVV10", "starting_structure": "a calculated one, made by putting other elements into a structure from the Materials Project or the Crystallography Open Database and relaxing it with the learned potential PET-OMat"}, "values": {"mean_charges_e": {"K": 0.85, "Cd": 0.9, "I": -0.61, "Br": -0.69}, "mean_basin_volumes_Å3": {"K": 22.7, "Cd": 21.0, "I": 52.6, "Br": 40.9}}, "ground_state": {"method": "r²SCAN+rVV10", "program": "our DFT code", "energy_above_hull_meV_per_atom": 11, "magnetic_order": "none"}, "notes_on_the_results": {"notes": ["The basins leave out 3% of the cell, where the density is under 0.001 electrons per bohr³."]}, "run_times": {"this_property": ["Our DFT code, r²SCAN+rVV10 single point with Bader charges (14 atoms, 96 k-points): 24 s on 16 vCPUs (Intel Xeon)."]}}